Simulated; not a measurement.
{"formula": "SrMg2Bi2", "space_group": "P-3m1", "property": "point defect", "of": {"defect": "Dy on Sr's site"}, "method": {"name": "HSE06 supercell at one k-point, with the atoms held where r²SCAN+rVV10 left them after a search in PBEsol, and corrected for its size, with the 4f electrons of Dy held in the core, as many as Dy³⁺ has", "program": "VASP 6.6.1, with our DFT code for the band gap and the permittivities, and pydefect 0.10.1 for the correction", "known_error": "This sort of defect wasn't checked systematically, but donors' levels deeper than 0.1 eV were 0.3 eV from measured ones on average, and anion vacancies' 0.5 eV; any level at which the 4f shell of Dy gains or loses an electron is missing, and so is any charge that needs one."}, "notes": ["Charges from +1 to −1 were calculated, in a supercell of 50 atoms whose images lie 11.5 Å apart. There, at one mean-value k-point, away from Γ, VASP relaxed ten defect structures with PBEsol, and then, with r²SCAN+rVV10, the best at each charge that the defect held. A relaxation stops, often at its first step in the second functional, once it is predicted to gain under 4 meV more in the first or 8 meV in the second, and that gain is counted. One that runs out of steps may have up to 50 meV left. The size correction (after Kumagai and Oba) uses a static permittivity of 15.0 to 16.3 by axis.", "Only the nearest neighbours are listed, so longer bonds may be left out.", "A shallow level's depth isn't the hybrid's own, since the model takes its mass and permittivity from the study in r²SCAN.", "The remaining notes are on the crystal's structure and ground state.", "The ground state's two gaps alone don't show whether spin–orbit coupling has inverted the bands.", "Without spin–orbit coupling, the gap in r²SCAN+rVV10 of a compound of Pb, Bi or Po can be far wider than the real one, as it is in PbTe and Bi₂Te₃.", "With spin–orbit coupling a gap in r²SCAN+rVV10 is usually too narrow, unless the bands are inverted, so it needn't be nearer the real one than the gap without."], "caution": "Some of these results are doubtful; see the notes after them.", "values": {"host_band_gap_eV": 1.13, "stable_charges": [1, 0], "transition_levels": [{"charges": "+1/0", "above_valence_band_eV": 1.13, "below_conduction_band_eV": 0.0, "kind": "shallow donor"}]}, "structure": {"cell": {"a": 4.798, "c": 7.936}, "sites": [["Sr", "1a", 0, 0, 0], ["Mg", "2d", "1/3", "2/3", 0.3742], ["Bi", "2d", "1/3", "2/3", 0.7467]], "relaxed_in": "r²SCAN+rVV10", "starting_structure": "a calculated one from the Materials Project"}, "ground_state": {"method": "r²SCAN+rVV10", "program": "our DFT code", "energy_above_hull_meV_per_atom": 0, "magnetic_order": "none"}, "notes_on_the_results": {"notes": ["VASP then ran HSE06 on two of the defect's structures and on the perfect cell, with the atoms held. Those are the states that were stable in r²SCAN or might become so, and the hybrid hasn't tested any other charge. The valence-band top is the perfect cell's highest level, moved by r²SCAN's step from its k-point to the true top, and the gap of 1.1 eV is HSE06's by our DFT code. These values leave out spin–orbit coupling, which narrows the ground state's gap by 0.57 eV.", "As the Fermi level rises through the gap, the defect's charge goes from +1 to 0. (+1/0) is shallow: no deeper state of its electron was found, and a hydrogen-like model with a calculated band mass of 0.089 free-electron masses binds it by under 0.01 eV. No negative state was found to be stable in the gap.", "Counting from the valence-band top, the study from r²SCAN+rVV10's energies, in the same gap, has (+1/0) shallow, under 0.01 eV from the conduction-band bottom by a hydrogen-like model.", "At a charge of +1, it has 6 Bi at 3.28 Å and 6 Mg at 4.07 Å, where Sr had 6 Bi at 3.42 Å and 6 Mg at 4.06 Å.", "In HSE06 some of the charge is in a band at a charge of 0, so that state is left out.", "The 4f electrons of Dy are held in the core, so any band edge, level or trapping that they would bring is left out. At a charge of −1 the extra electrons spread widely from each of the search's usual starting structures that settled in PBEsol, whose conduction band lies too low. So four distorted starting structures were relaxed again at a k-point where that band lies 0.35 eV higher. None gave a settled structure with those electrons localised in the gap. A DX centre isn't ruled out.", "These further numbers aren't settled. A state at a charge of 0 isn't counted, since some of the charge is in a band. If it is counted, then by HSE06's own states, at +1 and 0, (+1/0) lies 0.01 eV inside the conduction band. The energy of so spread an electron depends on the cell. At its one k-point, the perfect crystal's lowest empty level lies 0.30 eV above the conduction-band bottom, and the electron gains up to 0.08 eV by exchange with itself."]}, "run_times": {"this_property": ["Our DFT code, r²SCAN single point, 2 runs (5 atoms): 4 s (75 k-points) and 8 s (288 k-points) on 4 vCPUs (AMD EPYC).", "Our DFT code, r²SCAN single point with band energies, 2 runs (5 atoms, 75 k-points): 6 s (bands at 19 k-points) and 8 s (bands at 68 k-points) on 4 vCPUs (AMD EPYC).", "Our DFT code, HSE06 single point with band energies (5 atoms, 144 k-points, bands at 1 k-point): 36 s on 16 vCPUs (AMD EPYC).", "Our DFT code, r²SCAN single point with band energies (5 atoms, 144 k-points, bands at 4 k-points): 7 s on 4 vCPUs (AMD EPYC).", "Our DFT code, r²SCAN DFPT Γ-point phonons, permittivity and Born charges with their ground state (5 atoms, 196 k-points, 847-point k-mesh for the density and further k-points of its own for the field's response): 48 s on 16 vCPUs (AMD EPYC).", "pydefect, finite-size charge corrections, 10 runs: 2 to 3 s each on 4 vCPUs (AMD EPYC), summing to 21 s.", "Its runs, timed or not, include those on the perfect crystal, and the semilocal search for the defect's structures."]}}